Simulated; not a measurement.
{"formula": "CaAmO(BO3)", "space_group": "Pnma", "property": "magnetic ordering temperature, exchange couplings and magnons", "method": {"name": "r²SCAN fit to collinear orders' energies, with a classical Monte Carlo", "program": "The DFT code and UppASD 6.0.2", "known_error": "Our tests had too few crystals with such spins to give its error."}, "notes": ["These values belong to the calculated collinear order, which may well not be the real one, and another order would have others.", "The couplings are from the energies of collinear orders, with the relaxed crystal held. 12 runs were made, in cells of up to 56 atoms. The k-meshes have 24 to 60 points.", "The Curie–Weiss temperature is much rougher than an ordering temperature, and can have the wrong sign where couplings compete.", "With the same couplings, quantum spins S would have mean-field and Curie–Weiss temperatures (S + 1)/S times as large as these classical ones.", "The remaining notes are on the crystal's structure and ground state.", "Nearly all the compounds of Am from which the hull is built are copies of like elements' compounds, so a missing competing phase is likelier than usual.", "A partly filled 5f shell has several states in r²SCAN, and a calculation can end in one that is up to 0.1 eV per atom above the lowest, with another gap and another ranking of the magnetic orders. In our tests against measurement, r²SCAN bound trivalent americium too weakly, by about 0.8 eV for each Am atom, and tetravalent by 0.4. So it can make americium divalent where it really isn't.", "The ground state's moments on americium are the spins alone, without the orbital moments that spin–orbit coupling brings. In trivalent americium, the usual kind, the orbital moment cancels the spin, so americium may really have no moment.", "r²SCAN puts the filled 5f levels of americium too high and the empty ones too low, so the real gap may be much wider than r²SCAN's, as it was by 1.5 to 2 eV in our tests of three dioxides.", "The ground state's two gaps alone don't show whether spin–orbit coupling has inverted the bands.", "With spin–orbit coupling a gap in r²SCAN is usually too narrow, unless the bands are inverted, so it needn't be nearer the real one than the gap without.", "r²SCAN can choose the wrong magnetic order, or give one to a crystal that really has none."], "caution": "Some of these results are doubtful; see the notes after them.", "structure": {"cell": {"a": 10.549, "b": 3.692, "c": 9.865}, "sites": [["Ca", "4c", 0.0795, 0.25, 0.1865], ["Am", "4c", 0.1262, 0.25, 0.5792], ["B", "4c", 0.1897, 0.25, 0.8695], ["O", "4c", -0.002, 0.25, 0.3943], ["O", "4c", 0.0624, 0.25, 0.8355], ["O", "4c", 0.2261, 0.25, 0.0044], ["O", "4c", 0.2791, 0.25, 0.7656]], "relaxed_in": "r²SCAN", "starting_structure": "a guess, made by putting other elements into another crystal's structure, with its cell estimated from like compounds, by learned potentials and a fit to DFT's volumes"}, "values": {"curie_temperature_K": null}, "ground_state": {"method": "r²SCAN", "program": "dft", "energy_above_hull_meV_per_atom": 10, "magnetic_order": "ferromagnetic", "kind_of_order_is_decided_in_this_method": false}, "notes_on_the_results": {"notes": ["Because of the f moments of Am, none of the figures below is given as a value.", "They are fitted to E = −Σ J e·e over pairs of unit vectors, so a positive J favours parallel spins. There are 5 couplings, out to 7.3 Å, which take in those of longer bonds. The fit has no separate term for one bond within that reach, at 6.34 Å, so its coupling is either missing or taken in by others. The model lacks a coupling between spins two steps apart along a row of neighbours, at 7.4 Å, which no order in a merely doubled cell can show. The fit misses the energies by 0.00 meV per spin, where those energies span 12 meV per spin. The spins are Am 6.0 μB, by the orders' net moments. Spin–orbit coupling is left out, and the functional describes the f moments of Am badly, so what follows may be far from the truth.", "The chief couplings in meV, each with the first atom's number of such neighbours: Am–Am +4.23 (2 at 3.60 Å), +3.93 (2 at 3.69 Å), +0.10 (4 at 5.88 Å), +0.02 (2 at 6.26 Å), +0.03 (4 at 7.27 Å).", "All of one atom's couplings add up to: Am +16.9 meV.", "In the model this order is stable against every small turn, so no spiral, canting or other order lies lower. But the coupling that the model lacks, two steps along a row, can turn such an order into a spiral, and usually lowers the ordering temperature. So a spiral isn't ruled out for the crystal.", "In a classical Monte Carlo (UppASD) it orders at 22 K, against 65 K in mean field. The Curie–Weiss temperature is +65 K for these classical spins.", "Magnons, by UppASD's linear spin-wave theory without anisotropy: their band is 8.7 meV wide, and the stiffness D of ħω = Dq² is 5.0 meV Å², the geometric mean of three principal values that run from 2.2 to 23. That is an exchange stiffness A of 0.13 pJ/m.", "The remaining notes are on the crystal's structure and ground state.", "The magnetic order is undecided, since the lowest states are too close to rank with confidence."]}, "run_times": {"this_property": ["r²SCAN single point, 12 runs (spin-polarised): from 40 s (28 atoms, 60 k-points) to 5.0 min (56 atoms, 24 k-points) on 16 vCPUs (Intel Xeon), summing to 22 min.", "UppASD, classical Heisenberg Monte Carlo temperature scan with the model's ground state and spin waves (4 spins and 28 couplings per cell, supercells of some thousands of spins): 27 s on 16 vCPUs (AMD EPYC).", "Together these used 6.1 vCPU-hours."]}}